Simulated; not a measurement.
{"fragment": "cyclo[CH(SiI)CHCHCHCH]", "formula": "SiC5H5I", "face": "HfSi(210)", "about": "Part of a network of reactions for the thermal atomic layer deposition of HfSi on itself. The slab was cut from the crystal at rev-vdW-DF2's lattice (a = 6.878, b = 3.778, c = 5.234 Å), and is 6.0 Å thick, with its lowest 42% of atoms held and Si outermost. In rev-vdW-DF2 it had the lowest surface energy of 39 endings of 9 low-index faces that aren't polar, each in its smallest cell, at chemical potentials midway between those of the film's equilibria with its two neighbouring solids. In rev-vdW-DF2's tests of this slab with Cl, CO and an adatom, a finer k-mesh than the energies' moved an energy of adsorption by up to 0.004 eV (0.2%), a wider cell (where the site was the same) by 0.009 eV (0.5%), and more held layers by 0.07 eV (4.1%), where the percentages are of those energies' mean size.", "method": "Plane-wave PAW DFT. rev-vdW-DF2 made the structures and vibrations, from starts that learned potentials proposed, and r²SCAN+rVV10, optB88-vdW and RPBE are single points on those structures. optB88-vdW is close kin to rev-vdW-DF2, so their agreement shows little, and RPBE has no dispersion, so it binds large fragments too weakly. A star marks what is adsorbed. Each fragment is alone in its cell on a clean face, where a film that grows is crowded and rough. Energies are electronic, with no zero-point energy unless they say so. The slab is Hf24Si24, with its lowest 20 atoms held, in a cell of 1.07 nm² by 22.5 Å, with a dipole correction. Its k-mesh is 2×2 shifted for structures and 3×3 for energies, which are extrapolated from a Gaussian smearing of 0.2 eV. Each energy had a search for lower electronic states. rev-vdW-DF2's also tested for a magnet, and the other methods have spin only where it found one. Free molecules and solids were relaxed in rev-vdW-DF2 too, in cells and meshes of their own, and each method has one cutoff for them and the slab. Atoms count as bonded within 1.22 times the sum of their covalent radii plus 0.1 Å, and hollows of different stacking aren't told apart. Wavenumbers are with the slab held still, so by the reduced mass the stretch of a bond to one of its atoms is too low, by up to about half where that atom is much the lighter.", "search": "The learned potential PET-MAD relaxed 112 starts, which were made by docking it at random sites. It then tried 96 changes to the lowest. Another learned potential relaxed 144 more starts. DFT relaxed 5 of the proposed structures.", "known_errors": ["Against 9 binding energies of H, O and small molecules on Ru, Rh and Ir, derived from measurements, the mean absolute error was 0.33 eV (29% of the mean size) in rev-vdW-DF2, 0.49 (43%) in r²SCAN+rVV10, 0.33 (29%) in optB88-vdW and 0.29 (25%) in RPBE. In rev-vdW-DF2, all of them were too strong. RPBE's error is mostly that of NH₃ and two alkanes, which it binds too weakly or not at all. In rev-vdW-DF2, 7 differences between them of over 0.2 eV (0.61 on average) were 25% off, and 100% had the right sign. So rev-vdW-DF2 missed our pass mark (0.2 eV and 25%, with differences under 50% off and 85% right in sign). Trends between faces are barely tested. No measured case had a halogen, a precursor or a large ligand, or was on Mo or a compound.", "A random 75 early fragments were searched again, about three times as hard and from another seed. In rev-vdW-DF2 that found a state over 0.1 eV lower (3% of a mean formation energy) in 6 of them, by at most 0.8 eV. The larger ones among them had had about 50 to 65 starts on PET-MAD, where later ones have 112."], "first_starts_that_became_something_else_on_PET-MAD": {"cyclo[CH(Si)CHCHCHCH]* + I*": 33, "[I][Si]1[CH]2[CH][CH][CH][CH]21*": 16, "(Cp)* + I* + Si*": 5, "[CH]1[CH][CH]2[Si][CH]2[CH]1* + I*": 2, "others": 2}, "formation_energy_eV": {"reaction": "HI(g) + SiH4(g) + 5 CH4(g) → cyclo[CH(SiI)CHCHCHCH]* + 10 H2(g)", "rev-vdW-DF2": 3.17, "r²SCAN+rVV10": 3.89, "optB88-vdW": 3.14, "RPBE": 5.31, "range": "2.17 eV, 56% of their mean size (0.75 eV without RPBE)", "signs": "agree"}, "in_rev-vdW-DF2": {"bonded": "I to 1 Hf; Si to 2 Hf and 1 Si; C to 1 Hf (×2)", "bonds_to_the_slab_Å": {"I1–Hf(s)": [2.94], "Si2–Si(s)": [2.35], "Si2–Hf(s)": [2.59, 3.23], "C5–Hf(s)": [2.75], "C7–Hf(s)": [2.82]}, "own_bonds_Å": {"I1–Si2": 2.81, "Si2–C3": 1.98, "C3–C5": 1.49, "C5–C7": 1.39, "C7–C9": 1.45, "C3–C11": 1.48, "C9–C11": 1.37}, "bader_charge_e": -0.62, "bader_charges_e": {"I1": -0.49, "Si2": 0.53, "C3": -0.53, "C5": -0.18, "C7": -0.12, "C9": -0.04, "C11": -0.04}, "work_function_eV": {"clean": 4.4, "with_it": 4.2}, "d_band_centre_of_the_bonded_atoms_when_clean_eV": 1.4, "largest_move_of_a_slab_atom_Å": 0.21, "wavenumbers_cm-1": "34 50 57 88 94 114 144 166 206 253 255 406 553 652 709 743 793 806 851 890 899 940 983 1022 1060 1091 1197 1264 1362 1408 1504 2973 3084 3104 3112 3136", "poses_and_their_eV_above_it_on_the_structures_mesh": [["I to 1 Hf; Si to 2 Hf and 1 Si; C to 1 Hf (×2)", 0.0], ["I to 1 Hf; Si to 2 Hf and 1 Si; C to 1 Hf (×3); C to 1 Si", 0.31], ["I to 1 Hf; Si to 1 Hf and 1 Si; C to 1 Hf", 0.31]], "structure_Å": "I1 0.00 0.00 2.64; Si2 -2.30 -1.12 1.50; C3 -3.55 -0.67 2.97; H4 -3.19 -1.29 3.81; C5 -4.89 -1.04 2.42; H6 -5.25 -2.06 2.34; C7 -5.65 0.12 2.33; H8 -6.71 0.16 2.07; C9 -4.86 1.24 2.80; H10 -5.19 2.28 2.79; C11 -3.64 0.79 3.21; H12 -2.82 1.39 3.59; Hf(s) -0.06 0.37 -0.28; Hf(s) -2.18 -2.21 -0.85; Si(s) -2.87 0.47 -0.13; Hf(s) -5.21 -0.78 -0.30"}, "doubts": ["Some of these results are doubtful; see the notes after them."], "notes_on_the_results": {"doubts": ["In DFT 2 of its 5 starts didn't stay whole, and the lowest of those became cyclo[CH(Si)CHCHCHCH]* + I*, so this minimum may be a high and short-lived one, whose energy is no guide to how strongly the face binds it."]}, "run_times": ["a search for a fragment's poses with the learned potential PET-MAD (60 atoms): 481 s on 16 vCPUs (AMD EPYC).", "relaxations with a learned potential, and not DFT (60 atoms): 30 s on one shared H100.", "rev-vdW-DF2 relaxation of a slab, 6 runs (48 to 60 atoms): 69 to 367 s each on 16 vCPUs (AMD EPYC, Intel Xeon).", "rev-vdW-DF2 single point on a slab, with a search for lower electronic states, 3 runs (48 to 60 atoms): 25 to 298 s each on 16 vCPUs (AMD EPYC, Intel Xeon).", "r²SCAN+rVV10 single point on a slab, with a search for lower electronic states, 2 runs (48 to 60 atoms): 90 to 121 s each on 16 vCPUs (AMD EPYC).", "optB88-vdW single point on a slab, with a search for lower electronic states, 2 runs (48 to 60 atoms): 50 to 91 s each on 16 vCPUs (AMD EPYC).", "RPBE single point on a slab, with a search for lower electronic states, 2 runs (48 to 60 atoms): 24 to 31 s each on 16 vCPUs (AMD EPYC).", "rev-vdW-DF2 force constants of an adsorbate by finite differences in the DFT code, 2 runs (60 atoms): 468 to 650 s each on 16 vCPUs (AMD EPYC)."]}